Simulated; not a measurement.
{"formula": "Pb2SmAl3O8", "space_group": "Pn-3m", "property": "band gap under pressure", "method": {"name": "r²SCAN, from cells of slightly less and more volume with the shape and atoms relaxed, at 0 K", "program": "our DFT code", "known_error": "In our tests of r²SCAN on nine mostly stiff crystals without moments, the gap's dE/d ln V was on average 1.0 eV from the measured one and its dE/dP 7 meV per GPa, though a soft crystal's error per GPa can be many times that; none of those tests used our PAW files with 4f in the core."}, "notes": ["The slopes leave out spin–orbit coupling, which can change them.", "The remaining notes are on the crystal's structure and ground state.", "Sm is calculated as trivalent, with its 4f electrons held in the core, so their moment and levels are left out. Its PAW file is pslibrary's, regenerated with an added f projector that was set by agreement with VASP.", "Sm's empty 4f level may really lie below the conduction band, and narrow the gap.", "The gap in r²SCAN is usually too narrow, unless a real 4f level lies inside it.", "With spin–orbit coupling a gap in r²SCAN is usually too narrow, so it needn't be nearer the real one than the gap without."], "caution": "Some of these results are doubtful; see the notes after them.", "structure": {"origin_choice": 2, "cell": {"a": 9.506}, "sites": [["Pb", "8e", 0.3832, 0.3832, 0.3832], ["Sm", "4b", 0, 0, 0], ["Al", "12f", 0.5, 0.25, 0.75], ["O", "8e", 0.1404, 0.1404, 0.1404], ["O", "24k", 0.0928, 0.0928, 0.7642]], "relaxed_in": "r²SCAN", "starting_structure": "a measured one from the Crystallography Open Database"}, "values": {"gap_slope_with_pressure_meV_per_GPa": null, "gap_slope_with_log_volume_eV": null, "least_direct_gap_slope_with_log_volume_eV": null, "hydrostatic_bulk_modulus_GPa": 108}, "ground_state": {"method": "r²SCAN", "program": "Our DFT code, and our DFT code for spin–orbit coupling", "energy_above_hull_meV_per_atom": 18, "band_gap_eV": 3.37, "band_gap_with_spin_orbit_eV": 2.85, "magnetic_order_without_4f_moments": "none"}, "notes_on_the_results": {"notes": ["With 2% less and more volume (steps of 0.02 in ln V), and the shape and atoms relaxed, the pressure changes by +2.24 and −2.08 GPa, which is a bulk modulus of 108 GPa.", "The r²SCAN gap changes by −28 meV when squeezed and by +18 meV when stretched. Those make no single slope. The squeezed side alone gives a dE/d ln V of 1.38 eV and the stretched side 0.89, and neither counts as a result.", "The least direct gap changes by +21 meV when squeezed and by −47 meV when stretched. Those make no single slope. The squeezed side alone gives a dE/d ln V of −1.04 eV and the stretched side −2.33, and neither counts as a result.", "The remaining notes are on the crystal's structure and ground state.", "The earlier builds can't add it with PAW files that hold 4f electrons in the core. The two runs' gaps are 2.85 eV with the coupling and 3.37 eV without it, and the gap that is given adds that change to the ground state's own."]}, "run_times": {"this_property": ["Our DFT code, r²SCAN relaxation in a fixed cell, 3 runs (56 atoms, 54 k-points): from 23 s (2 steps) to 36 s (4 steps) on 16 vCPUs (AMD EPYC), summing to 90 s.", "Our DFT code, r²SCAN single point with band energies, 3 runs (56 atoms, 3×3×3 k-mesh, bands at 21 k-points): 17 to 19 s each on 16 vCPUs (AMD EPYC), summing to 53 s.", "Together these used 38 vCPU-minutes."]}}